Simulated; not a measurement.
{"formula": "AgIn3Sn2S8", "space_group": "R3m", "property": "Bader charges", "method": {"name": "r²SCAN, with Bader's analysis of the density", "program": "our DFT code", "known_error": "In our tests on over 100 crystals, our DFT code's and VASP's mean charges of an element differed by 0.01 e in the median, and by about 0.3 e at most, in perchlorates, where our DFT code's match a calculation with all the electrons."}, "notes": ["Sites are numbered by element in the order of the structure's list, and are given only where an element's atoms differ by 0.05 e or more.", "A Bader charge is not an oxidation state: in a salt it's usually smaller, and in an alloy it also counts how the atoms share the space.", "Our own script averages the atoms' charges, and gives any maximum of the density on a bond between two like atoms of a non-metal or metalloid to those atoms.", "Electrons between the atoms, as in an electride, count as an atom's unless the density has a maximum there.", "The values leave out spin–orbit coupling.", "The remaining notes are on the crystal's structure and ground state.", "r²SCAN puts Cu's and Ag's filled d levels too high, so such a compound's gap is typically 0.6 to 1.1 eV too narrow, and can close."], "structure": {"cell": {"a": 7.982, "c": 18.152}, "sites": [["Ag", "3a", 0, 0, 0], ["In", "9b", 0.1631, 0.8369, 0.2139], ["Sn", "3a", 0, 0, 0.3745], ["Sn", "3a", 0, 0, 0.7734], ["S", "3a", 0, 0, 0.1386], ["S", "3a", 0, 0, 0.6276], ["S", "9b", 0.143, 0.857, 0.4636], ["S", "9b", 0.1791, 0.8209, 0.9603]], "relaxed_in": "r²SCAN", "starting_structure": "a calculated one from the Alexandria database"}, "values": {"mean_charges_e": {"Ag": 0.47, "In": 1.44, "Sn": 1.38, "S": -0.95}, "charges_of_unlike_sites_e": {"Sn1": 1.65, "Sn2": 1.12, "S1": -0.95, "S2": -0.99, "S3": -0.96, "S4": -0.92}, "mean_basin_volumes_Å3": {"Ag": 23.4, "In": 15.9, "Sn": 20.4, "S": 27.8}}, "ground_state": {"method": "r²SCAN", "program": "our DFT code", "energy_above_hull_meV_per_atom": 57, "magnetic_order": "none"}, "run_times": {"this_property": ["Our DFT code, r²SCAN single point with Bader charges (14 atoms, 7×7×7 k-mesh): 13 s on 16 vCPUs (AMD EPYC)."]}}